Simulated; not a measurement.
{"formula": "Li3CeY2S6", "space_group": "C2/m", "property": "effective masses", "method": {"name": "r²SCAN without spin–orbit coupling or phonons, as the bare bands' conductivity masses, averaged over each edge's carriers at 300 K", "program": "The DFT code and BoltzTraP2 26.3.1", "known_error": "We have no test on magnets or on bands as narrow as its holes', whose masses depend strongly on the functional, and whose real carriers often hop as small polarons."}, "notes": ["A carrier's mass is the harmonic mean over directions.", "The distance to the next band is the least at one k-point, among the states within 0.1 eV of the edge.", "A density-of-states mass is that of one band with both spins which would hold as many carriers.", "The moments are held in their order, which a real crystal may have lost at 300 K. Another order, even of nearly the same energy, can halve or double a heavy mass.", "Values are capped at 50 mₑ. A heavier mass is only rough, and the interpolation's noise can make it far too light.", "Coordinates of k are in the reciprocal axes of the conventional cell.", "The remaining notes are on the crystal's structure and ground state.", "r²SCAN leaves the 4f electron of trivalent Ce at the Fermi level, which can make an insulator a metal. A partly filled 4f shell has several states in r²SCAN, and a calculation can end in one that is up to 0.1 eV per atom above the lowest.", "Beside the open 4f shell of trivalent Ce, Eu or Yb, the gap in r²SCAN usually opens at the 4f levels, and was 4 to 8 times too narrow in our tests on five oxides.", "r²SCAN can choose the wrong magnetic order, or give one to a crystal that really has none."], "caution": "Some of these results are doubtful; see the notes after them.", "values": {"electron_mass_mₑ": 0.61, "electron_masses_by_direction_mₑ": {"at 3° from [10−1]": 0.62, "across that direction": 0.61}, "electron_density_of_states_mass_mₑ": 0.88, "effective_density_of_conduction_states_at_300_K_per_cm3": 2.1e+19, "conduction_bottom_at": "zone-boundary point k = (0, 1, 0)", "distance_to_the_next_conduction_band_of_its_spin_eV": 0.28, "distance_to_the_conduction_bottom_of_the_other_spin_eV": 0.07, "hole_mass_mₑ": "over 50", "hole_masses_by_direction_mₑ": {"at 10° from c": "over 50", "along b": "over 50", "at 10° from the normal to the bc plane": "over 50"}, "hole_density_of_states_mass_mₑ": 23, "effective_density_of_valence_states_at_300_K_per_cm3": 2.7e+21, "valence_top_at": "Γ", "distance_to_the_next_valence_band_of_its_spin_eV": 1.85, "distance_to_the_valence_top_of_the_other_spin_eV": 1.83}, "structure": {"cell": {"a": 6.883, "b": 11.937, "c": 6.59, "beta": 110.19}, "sites": [["Li", "2a", 0, 0, 0], ["Li", "4g", 0, 0.3266, 0], ["Ce", "2d", 0, 0.5, 0.5], ["Y", "4h", 0, 0.1662, 0.5], ["S", "4i", 0.2397, 0, 0.7524], ["S", "8j", 0.2455, 0.1718, 0.2492]], "relaxed_in": "r²SCAN", "starting_structure": "a calculated one from the Alexandria database"}, "ground_state": {"method": "r²SCAN", "program": "dft", "energy_above_hull_meV_per_atom": 17, "magnetic_order": "ferromagnetic", "kind_of_order_is_decided_in_this_method": false}, "notes_on_the_results": {"notes": ["The valence band comes within 0.02 eV of its top at the zone-boundary point k = (0, 1, 0) too.", "Holes, whose edge lies at Γ: 230 mₑ at 10° from c, 560 along b and 580 at 10° from the normal to the bc plane, with a harmonic mean of 390. Their band comes within 0.02 eV of that edge at the zone-boundary point k = (0, 1, 0), where the gap counts as direct. Their density-of-states mass, that of one band with both spins which would hold as many carriers as all their valleys do, is 22.7 mₑ. At the edge's own wavevector, the next band of its spin lies 1.85 eV lower. Among the states within 0.1 eV of the edge, that vertical distance is no smaller. The other spin's edge lies about 1.83 eV lower.", "The gap of these bands, 0.61 eV, is well under HSE06's, 2.69, so their edges may be other states than the real ones, or have other shapes.", "The conduction band may be cerium's 4f, which r²SCAN misplaces.", "The remaining notes are on the crystal's structure and ground state.", "The magnetic order is undecided, since the lowest states are too close to rank with confidence."]}, "run_times": {"this_property": ["r²SCAN single point with band energies, 5 runs (12 atoms, 192 k-points, spin-polarised): from 18 s (bands at 76 k-points) to 86 s (bands at 261 k-points) on 16 vCPUs, summing to 4.0 min.", "BoltzTraP2, band interpolation and Boltzmann transport (12 atoms, 6 bands, 537 irreducible k-points): 9 s on 4 vCPUs (AMD EPYC).", "Together these used 65 vCPU-minutes."]}}